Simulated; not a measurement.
{"formula": "Cs2PaUSe4", "space_group": "P2/m", "property": "magnetic ground state among collinear orders", "method": {"name": "r²SCAN+rVV10", "program": "dft", "known_error": "On compounds of Ce, Yb and the actinides in our tests, it told rightly whether a magnet has a net moment or is an antiferromagnet in 29 of 41, and gave moments to 30 of 43 that have no magnetic order. Its competing phases and elements may have used any of our builds. Put on one zero, their energies agreed within 0.13 meV per atom in nine of ten, but about one magnetic run in fifty ended in another state."}, "notes": ["The moments are spins alone, and a site's is that within a sphere whose radius is about 0.4 of its atom's shortest bond.", "A label such as Se2 counts that element's sites, in the structure's order.", "The values with spin–orbit coupling rest on a further run, with no atom moved and the spins started along c. All the others leave it out. A small change in an actinide's spin doesn't show that the coupling matters little.", "Few compounds of Pa have been made, so a missing competing phase is likelier than usual.", "A partly filled 5f shell has several states in r²SCAN, and a calculation can end in one that is up to 0.1 eV per atom above the lowest, with another gap and another ranking of the magnetic orders.", "The moments on protactinium and uranium are the spins alone, without the orbital moment, which opposes the spin and is usually as large or larger. The real moments on protactinium and uranium, and their order, may be quite different, or they may vanish.", "r²SCAN puts the filled 5f levels of protactinium and uranium too high and the empty ones too low, which can close a gap.", "r²SCAN+rVV10 can give a metal moments that are too large, or that the real one lacks, and can choose the wrong order."], "caution": "Some of these results are doubtful; see the notes after them.", "values": {"magnetic_order": "antiferromagnetic", "kind_of_order_is_decided_in_this_method": false, "net_moment_μB_per_formula_unit": 0.0, "site_moments_μB": {"Pa": [1.29, -1.29], "U": [2.65, -2.65], "Se2": [0.03, -0.03]}, "with_spin_orbit": {"sizes_of_spin_moments_μB": {"Pa": 1.18, "U": 2.51}}, "without_it_on_the_same_k_points": {"sizes_of_spin_moments_μB": {"Pa": 1.29, "U": 2.65}}, "list_of_orders": [{"order": "the ground state's order (spins opposed in none of the Pa–Pa pairs at 4.20 Å, none of the U–U pairs at 4.20 Å, none of the Pa–U pairs at 4.23 Å and all of the Pa–Pa pairs at 8.81 Å)", "energy_meV_per_magnetic_atom": -5.4}, {"order": "spins opposed in none of the Pa–Pa pairs at 4.20 Å, none of the U–U pairs at 4.20 Å, none of the Pa–U pairs at 4.23 Å and half of the Pa–Pa pairs at 8.81 Å", "energy_meV_per_magnetic_atom": -3.4}, {"order": "parallel spins", "energy_meV_per_magnetic_atom": 0}, {"order": "Pa opposed to U (spins opposed in none of the Pa–Pa pairs at 4.20 Å, none of the U–U pairs at 4.20 Å, all of the Pa–U pairs at 4.23 Å and none of the Pa–Pa pairs at 8.81 Å)", "energy_meV_per_magnetic_atom": 62}, {"order": "spins opposed in all of the Pa–Pa pairs at 4.20 Å, all of the U–U pairs at 4.20 Å, half of the Pa–U pairs at 4.23 Å and none of the Pa–Pa pairs at 8.81 Å", "energy_meV_per_magnetic_atom": 62}]}, "structure": {"cell": {"a": 7.347, "b": 4.203, "c": 8.805, "beta": 105.8}, "sites": [["Cs", "1a", 0, 0, 0], ["Cs", "1e", 0.5, 0.5, 0], ["Pa", "1f", 0, 0.5, 0.5], ["U", "1g", 0.5, 0, 0.5], ["Se", "2m", 0.2291, 0, 0.6939], ["Se", "2n", 0.2644, 0.5, 0.3061]], "relaxed_in": "r²SCAN+rVV10", "starting_structure": "a calculated one from the Alexandria database"}, "ground_state": {"method": "r²SCAN+rVV10", "program": "dft", "energy_above_hull_meV_per_atom": 4}, "notes_on_the_results": {"notes": ["By their coarse meshes of k-points, the list's energies can be several meV off.", "The magnetic order is undecided, since the lowest states are too close to rank with confidence. One of them has a net moment of 5.0 μB per formula unit, and the values are for another. Spins are parallel out to 8.46 Å, and opposed in all of the Pa–Pa pairs at 8.81 Å and in all of the U–U pairs at 8.81 Å. The spins form alternating (001) layers, 8.5 Å apart.", "This is the lowest state found from 15 collinear starts. The list's distances and energies, per Pa or U atom, are from rougher runs with fewer k-points, on the structure relaxed from parallel spins. With the full k-points, and relaxed only where that promised a gain, this state lies 3.9 meV per Pa or U atom below parallel spins. Relaxing this order promised next to no gain, so its structure is the one to which the parallel start relaxed. The list leaves out further states, from +36 up."]}}